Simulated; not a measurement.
{"formula": "SrV2O6", "space_group": "Pnma", "property": "core-level binding energy in X-ray photoemission", "of": {"line": "O 1s"}, "method": {"name": "HSE06 without the valence electrons' spin–orbit coupling, with a core electron taken out of one atom in a supercell of 108 atoms, and the valence electrons relaxed (ΔSCF)", "program": "dft", "known_error": "In our tests without moments, this calculation in HSE06 missed 25 measured lines of B to Ti by 0.45 eV on average, mostly on the low side."}, "notes": ["The hole leaves the supercell charged. The DFT code adds 0.42 eV for its periodic images, with the electrons' permittivity of 3.9 to 4.9 that it gives in r²SCAN.", "Counted from the valence band's top, an energy tells as much of that top as of the atom's charge, and a spectrum that is counted from the Fermi level would lie higher.", "The sites of O are numbered as the structure lists them, and a value without a site is the mean over its atoms.", "The energies are the calculation's own, with no measured line to set their scale. In the supercell, the DFT code's search for a lower state of the electrons was off. Satellites, vibrations and surfaces are left out.", "The remaining notes are on the crystal's structure and ground state.", "In our tests on thirteen oxides of pentavalent V, the gap in r²SCAN was from 13% narrower than the measured one to 30% wider, and more often wider."], "values": {"binding_energy_from_the_valence_band_top_eV": 526.35, "binding_energy_from_the_valence_band_top_by_site_eV": {"O1": 526.47, "O2": 526.18, "O3": 526.46, "O4": 526.4, "O5": 526.11, "O6": 526.48}, "counted_from": "the valence band's top"}, "structure": {"cell": {"a": 9.688, "b": 3.645, "c": 12.72}, "sites": [["Sr", "4c", 0.1338, 0.25, 0.1175], ["V", "4c", 0.0025, 0.25, 0.6327], ["V", "4c", 0.2427, 0.25, 0.4065], ["O", "4c", 0.0336, 0.25, 0.4036], ["O", "4c", 0.171, 0.25, 0.6082], ["O", "4c", 0.2818, 0.25, 0.284], ["O", "4c", 0.308, 0.25, 0.9306], ["O", "4c", 0.3927, 0.25, 0.4749], ["O", "4c", 0.4744, 0.25, 0.7399]], "relaxed_in": "r²SCAN", "starting_structure": "a measured one from the Crystallography Open Database"}, "ground_state": {"method": "r²SCAN", "program": "dft", "energy_above_hull_meV_per_atom": 0, "magnetic_order": "none"}, "notes_on_the_results": {"notes": ["The same calculation in plain r²SCAN gives a mean of 527.70 eV. Part of that difference is the core's own, and alike in all of the element's crystals."]}, "run_times": {"this_property": ["HSE06 single point (36 atoms, 12 k-points): 20 s on 16 vCPUs (AMD EPYC).", "r²SCAN DFPT permittivity and Born charges with their ground state (36 atoms, 20 k-points, further k-points of its own for the field's response): 26 s on 16 vCPUs (AMD EPYC).", "pydefect, image-charge correction: 1 s on 4 vCPUs (AMD EPYC).", "HSE06 ΔSCF core-level binding energy from a ground state and a spin-polarised core-hole run, 6 runs (108 atoms, 4 k-points): 61 to 76 min each on 32 vCPUs (AMD EPYC), summing to 6.7 h.", "r²SCAN single point (36 atoms, 12 k-points): 7 s on 4 vCPUs (AMD EPYC).", "r²SCAN ΔSCF core-level binding energy from a ground state and a spin-polarised core-hole run, 6 runs (108 atoms, 4 k-points): 79 s to 1.9 min each on 16 vCPUs (AMD EPYC), summing to 9.1 min.", "Together these used 219 vCPU-hours."]}}